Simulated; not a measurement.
{"formula": "YFe2As2", "space_group": "I4/mmm", "property": "magnetic ground state among collinear orders", "method": {"name": "r²SCAN", "program": "dft", "known_error": "On metals of V to Ni other than oxides and halides in our tests, it told rightly whether a magnet has a net moment or is an antiferromagnet in 82 of 96, made strong magnets' net moments 14% too large on average, and gave moments to 13 of 22 that have no magnetic order. Its competing phases and elements may have used any of our builds. Put on one zero, their energies agreed within 0.13 meV per atom in nine of ten, but about one magnetic run in fifty ended in another state."}, "notes": ["The moments are spins alone, and a site's is that within a sphere whose radius is about 0.4 of its atom's shortest bond.", "r²SCAN puts the magnetic metals Cr, Fe and Co too low in energy beside many of their compounds, so one that has been made can seem unstable, most of all where that element is among its competing phases.", "Plain r²SCAN's moments in the antiferromagnetic metals that we tested were about right where the measured ones are large, but 1 to 2 μB too high where those are about 2 μB or less. Plain r²SCAN also gives moments, small or large, to many metals that have no magnetic order.", "In square sheets of Fe in tetrahedra, r²SCAN gives moments that are too large, and often a gap. Real crystals with such sheets are mostly metals, with smaller moments or, as in FeSe and LiFeAs, no magnetic order."], "caution": "Some of these results are doubtful; see the notes after them.", "structure": {"cell": {"a": 3.767, "c": 12.371}, "sites": [["Y", "2a", 0, 0, 0], ["Fe", "4d", 0, 0.5, 0.25], ["As", "4e", 0, 0, 0.3775]], "relaxed_in": "r²SCAN", "starting_structure": "a calculated one from the Alexandria database"}, "values": {"magnetic_order": "antiferromagnetic", "kind_of_order_is_decided_in_this_method": true, "net_moment_μB_per_formula_unit": 0.0, "site_moments_μB": {"Fe": [2.87, -2.87]}, "list_of_orders": [{"order": "parallel spins", "energy_meV_per_magnetic_atom": 0}, {"order": "spins opposed in none of the Fe–Fe pairs at 2.65 Å and all at 6.17 Å", "energy_meV_per_magnetic_atom": 14.3}, {"order": "the ground state's order (spins opposed in 1/4 of the Fe–Fe pairs at 2.65 Å and all at 6.17 Å)", "energy_meV_per_magnetic_atom": 39}, {"order": "spins opposed in 1/4 of the Fe–Fe pairs at 2.65 Å and none at 6.17 Å", "energy_meV_per_magnetic_atom": 76}, {"order": "spins opposed in all of the Fe–Fe pairs at 2.65 Å and none at 6.17 Å", "energy_meV_per_magnetic_atom": 280}]}, "ground_state": {"method": "r²SCAN", "program": "dft", "energy_above_hull_meV_per_atom": 154}, "notes_on_the_results": {"notes": ["By their coarse meshes of k-points, the list's energies can be several meV off.", "The crystal's relaxation moved far from the starting structure.", "Spins are opposed in 1/4 of the Fe–Fe pairs at 2.66 Å and in half at 3.77 Å.", "This is the lowest state found from 16 collinear starts. The list's distances and energies, per Fe, are from rougher runs with fewer k-points, on the structure relaxed from parallel spins. With the two compared states relaxed and with the full k-points, this state lies 4.9 meV per Fe below parallel spins. The list leaves out further states, from +104 up.", "In its magnetic order, a distortion strains the crystal by up to 0.6% and shifts atoms by up to 0.09 Å, which is averaged out in the structure that is given."]}}